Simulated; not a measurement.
{"formula": "LaTiIr2Ga", "space_group": "I-4m2", "property": "plasma frequency and Fermi velocity", "method": {"name": "r²SCAN", "program": "The DFT code and BoltzTraP2 26.3.1", "known_error": "In our tests on 28 metals, its plasma frequencies missed the measured ones by 13% in the median and were mostly too high, most of all in the magnets Fe and FeSn, at 1.7 and 2.6 times the measured."}, "notes": ["BoltzTraP2 interpolated the bands from 187 irreducible k-points. The sums over the Fermi surface are at 300 K, without spin–orbit coupling. The plasma frequency is Drude's, unscreened. All electrons are taken to have one mean free path λ, which isn't calculated. Correlations that make electrons heavier are left out."], "values": {"plasma_frequency_eV": 3.53, "rms_fermi_velocity_1e5_m_per_s": 3.6, "resistivity_times_mean_free_path_1e-16_ohm_m2": 14.9, "lowest_plasma_frequency_eV": 2.55, "highest_plasma_frequency_eV": 3.93, "resistivity_times_mean_free_path_along_best_axis_1e-16_ohm_m2": 12.1, "resistivity_times_mean_free_path_along_worst_axis_1e-16_ohm_m2": 28.4}, "structure": {"cell": {"a": 4.093, "c": 11.529}, "sites": [["La", "2a", 0, 0, 0], ["Ti", "2c", 0, 0.5, 0.25], ["Ir", "4e", 0, 0, 0.3846], ["Ga", "2d", 0, 0.5, 0.75]], "relaxed_in": "r²SCAN", "starting_structure": "a calculated one from the Alexandria database"}, "ground_state": {"method": "r²SCAN", "program": "dft", "energy_above_hull_meV_per_atom": 29, "magnetic_order": "none"}, "notes_on_the_results": {"notes": ["The plasma frequency is 3.93 eV in the ab plane and 2.55 along c, with a root mean square of 3.53. On their own k-mesh, these sums have 0.71 states per eV and atom at the Fermi level.", "The resistivity times λ is 12.1 × 10⁻¹⁶ Ω m² in the ab plane and 28.4 along c, with a harmonic mean of 14.9."]}, "run_times": {"this_property": ["r²SCAN single point with band energies, 3 runs (5 atoms, 512 k-points): from 12 s (bands at 87 k-points) to 31 s (bands at 320 k-points) on 4 vCPUs (AMD EPYC), summing to 63 s.", "BoltzTraP2, band interpolation and Boltzmann transport, 2 runs (5 atoms, 4 bands): 3 s (87 irreducible k-points) and 4 s (187 irreducible k-points) on 4 vCPUs (AMD EPYC).", "Together these used 4.7 vCPU-minutes."]}}